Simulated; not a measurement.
{"formula": "Mg2Am3Sb3O14", "space_group": "R-3m", "property": "effective masses", "method": {"name": "r²SCAN without spin–orbit coupling or phonons, as the bare bands' conductivity masses, averaged over each edge's carriers at 300 K", "program": "The DFT code and BoltzTraP2 26.3.1"}, "notes": ["A carrier's mass is the harmonic mean over directions.", "The distance to the next band is the least at one k-point, among the states within 0.1 eV of the edge.", "A density-of-states mass is that of one band with both spins which would hold as many carriers.", "The moments are held in their order, which a real crystal may have lost at 300 K. Another order, even of nearly the same energy, can halve or double a heavy mass.", "In reality an actinide's 5f bands are much changed by spin–orbit coupling and by correlation, which are left out, so the figures for any edge that is made of them are only a rough guide.", "Coordinates of k are in the reciprocal axes of the conventional cell.", "The remaining notes are on the crystal's structure and ground state.", "Nearly all the compounds of Am from which the hull is built are copies of like elements' compounds, so a missing competing phase is likelier than usual.", "A partly filled 5f shell has several states in r²SCAN, and a calculation can end in one that is up to 0.1 eV per atom above the lowest, with another gap and another ranking of the magnetic orders. In our tests against measurement, r²SCAN bound trivalent americium too weakly, by about 0.8 eV for each Am atom, and tetravalent by 0.4. So it can make americium divalent where it really isn't.", "The ground state's moments on americium are the spins alone, without the orbital moments that spin–orbit coupling brings. In trivalent americium, the usual kind, the orbital moment cancels the spin, so americium may really have no moment.", "r²SCAN puts the filled 5f levels of americium too high and the empty ones too low, so the real gap may be much wider than r²SCAN's, as it was by 1.5 to 2 eV in our tests of three dioxides.", "The ground state's two gaps alone don't show whether spin–orbit coupling has inverted the bands.", "With spin–orbit coupling a gap in r²SCAN is usually too narrow, unless the bands are inverted, so it needn't be nearer the real one than the gap without.", "r²SCAN can choose the wrong magnetic order, or give one to a crystal that really has none."], "caution": "Some of these results are doubtful; see the notes after them.", "values": {"electron_mass_mₑ": 6.0, "electron_masses_by_direction_mₑ": {"in the ab plane": 7.1, "along c": 4.6}, "electron_density_of_states_mass_mₑ": 6.2, "effective_density_of_conduction_states_at_300_K_per_cm3": 3.8e+20, "conduction_bottom_at": "zone-boundary point k = (0.5, 0, 0.5)", "distance_to_the_next_conduction_band_of_its_spin_eV": 0.01, "distance_to_the_conduction_bottom_of_the_other_spin_eV": 0.41, "hole_mass_mₑ": 3.6, "hole_masses_by_direction_mₑ": {"in the ab plane": 2.7, "along c": 13}, "hole_density_of_states_mass_mₑ": 3.7, "effective_density_of_valence_states_at_300_K_per_cm3": 1.8e+20, "valence_top_at": "zone-boundary point k = (0, 0, 1.5)", "distance_to_the_next_valence_band_of_its_spin_eV": 0.0, "distance_to_the_valence_top_of_the_other_spin_eV": 2.81}, "structure": {"cell": {"a": 7.407, "c": 17.533}, "sites": [["Mg", "3a", 0, 0, 0], ["Mg", "3b", 0, 0, 0.5], ["Am", "9d", 0.5, 0, 0.5], ["Sb", "9e", 0.5, 0, 0], ["O", "6c", 0, 0, 0.1136], ["O", "18h", 0.1348, 0.8652, 0.6876], ["O", "18h", 0.144, 0.856, 0.4429]], "relaxed_in": "r²SCAN", "starting_structure": "a guess, made by putting other elements into another crystal's structure, with its cell estimated from like compounds, by learned potentials and a fit to DFT's volumes"}, "ground_state": {"method": "r²SCAN", "program": "dft", "energy_above_hull_meV_per_atom": 0, "magnetic_order": "ferromagnetic", "kind_of_order_is_decided_in_this_method": false}, "notes_on_the_results": {"notes": ["Two bands of one spin meet at the valence top, to within 5 meV.", "HSE06 puts the conduction bottom at Γ, so the electrons' masses may differ from these.", "The gap of these bands, 0.52 eV, is well under HSE06's, 2.34, so their edges may be other states than the real ones, or have other shapes.", "The remaining notes are on the crystal's structure and ground state.", "The magnetic order is undecided, since the lowest states are too close to rank with confidence.", "The gap depends on the order: in r²SCAN and on the same k-points, another state, with opposed spins and no net moment, has a gap that is 0.10 eV wider."], "on_the_method": {"known_error": "We have no test on magnets or on bands as narrow as its electrons' and holes', whose masses depend strongly on the functional, and whose real carriers often hop as small polarons."}}, "run_times": {"this_property": ["r²SCAN single point with band energies, 5 runs (22 atoms, 196 k-points, spin-polarised): from 46 s (bands at 32 k-points) to 3.8 min (bands at 320 k-points) on 16 vCPUs (Intel Xeon), summing to 10 min.", "BoltzTraP2, band interpolation and Boltzmann transport (22 atoms, 10 bands, 228 irreducible k-points): 6 s on 4 vCPUs (AMD EPYC).", "Together these used 2.7 vCPU-hours."]}}